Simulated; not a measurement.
{"formula": "Na3Sc3ZrS8", "space_group": "R-3m", "property": "band gap", "method": {"name": "HSE06, without phonons or spin–orbit coupling, but for the values that name the coupling", "program": "dft", "known_error": "In our tests on 150 semiconductors to which it gave 1 to 4 eV, HSE06 missed the measured gap by 0.3 eV on average, and was up to about 1 eV too narrow in ionic ones."}, "structure": {"cell": {"a": 7.475, "c": 19.931}, "sites": [["Na", "9d", 0.5, 0, 0.5], ["Sc", "9e", 0.5, 0, 0], ["Zr", "3a", 0, 0, 0], ["S", "6c", 0, 0, 0.2613], ["S", "18h", 0.1658, 0.8342, 0.0716]], "relaxed_in": "r²SCAN", "starting_structure": "a calculated one from the Alexandria database"}, "values": {"band_gap_eV": 2.41, "gap_type": "direct", "valence_top_at": "Γ", "conduction_bottom_at": "Γ", "least_direct_gap_eV": 2.41, "band_gap_with_spin_orbit_eV": 2.37}, "ground_state": {"method": "r²SCAN", "program": "dft", "energy_above_hull_meV_per_atom": 0, "band_gap_eV": 1.8, "magnetic_order": "none"}, "notes_on_the_results": {"notes": ["The gap with spin–orbit coupling is HSE06's, less the 0.04 eV that the coupling takes from the gap in r²SCAN on this structure."]}, "run_times": {"this_property": ["HSE06 single point with band energies (15 atoms, 3×3×3 k-mesh, bands at 3 k-points): 19 s on 16 vCPUs (Intel Xeon).", "r²SCAN+SOC single point with band energies (15 atoms, 3×3×3 k-mesh, with a search for the band edges over many further k-points): 10 s on 16 vCPUs (Intel Xeon).", "Together these used 7.7 vCPU-minutes.", "Of these, the runs added for a study of the band edges with spin–orbit coupling (methods run: r²SCAN+SOC) used 2.7 vCPU-minutes.", "A calculation may also rest on runs that weren't added for it."]}}